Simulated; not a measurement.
{"material": "amorphous As₁₈Ge₁₄Ga₆Se₆₂", "family": "infrared chalcogenide glasses", "design": {"base": "Se", "second": "Ga", "second_percent": 6, "third": "As", "third_percent": 18, "fourth": "Ge", "fourth_percent": 14}, "nominal_atomic_percent": {"As": 18.0, "Ga": 6.0, "Ge": 14.0, "Se": 62.0}, "method": "A learned potential (a NEP) cooled 6 melts of about 100 atoms (starting temperature 1200 K) at 0.7 K/ps, under 0.3 GPa, and another, PET-MAD, annealed them. r²SCAN+rVV10 then relaxed each glass's atoms and volume at 0 K. The melts were cooled under a load, which was chosen to bring six trial glasses near their measured densities. So fast a quench leaves more disorder than a real glass has, and the composition may really crystallise or unmix. VASP then calculated the cells in r²SCAN+rVV10 at one k-point, without spin. A learned potential proposes how the ions follow a strain or a field, and directions in which it slides are pinned. That can leave one cell's modulus a fifth too high. The moduli are Voigt's averages, an upper bound. Neighbours are counted within 0.4 Å of the sum of their covalent radii but not across four-membered rings, and their means are over the atoms. The mean bond length averages each kind of bond's median. The formation energy is from the elements' crystals and molecules, with no correction. The electrons' responses are plain r²SCAN's. The spectrum is of independent electrons on a finer mesh, with the empty bands raised by HSE06's shift. Tauc's line is fitted where α is 100,000 to 400,000 per cm. The index is at 1550 nm, from that spectrum alone. The index leaves out the defects' absorption, below the Tauc gap or under 0.25 eV in r²SCAN. A nearly gapless cell's index can be a fifth from the others'.", "check_against_measurements": {"summary": "Against measurements on chalcogenide films and glasses, this method's mean error, and its root-mean-square error in a change, were: density 3% low and 4% (32 cases, and 1 with no value); Young's modulus 14% low and 20% (32 cases); index 7% high and 11% (18 cases); dielectric constant κ 4% high and 24% (8 cases, and 2 with no value); Tauc gap 22% low and 29% (27 cases). Over amorphous materials of all sorts, they were 1% high and 2% for 50 bond lengths, and 1% high and 13% for 53 coordination numbers. Between like materials the Tauc gap did no better than predicting no change. There were too few cases to judge dielectric constant κ. No formation energy or thermal conductivity was compared.", "properties": {"density": {"bar": "met", "least_change_taken_as_resolved": "10%"}, "Young's modulus": {"bar": "missed, with an error in a change of 20%, against a bar of 13% and 44% for predicting no change", "least_change_taken_as_resolved": "22%"}, "refractive index": {"bar": "missed, with an error in a change of 11%, against a bar of 3.5% and 22% for predicting no change", "least_change_taken_as_resolved": "13%"}, "mean bond length": {"bar": "missed, with an error in a change of 2.7% among films, against a bar of 2% and 22% for predicting no change", "least_change_taken_as_resolved": "4%"}, "mean coordination number": {"bar": "missed, with an error in a change of 13% (15% among films), against a bar of 10% and 69% for predicting no change", "least_change_taken_as_resolved": "17%"}}, "failed": {"Tauc gap, between like materials": "an error in a change of 29%, against a bar of 9% and 24% for predicting no change"}}, "remarks": ["Tauc's line is fitted to the cells' mean r²SCAN spectrum of independent electrons, raised by that much, where α is 100,000 to 400,000 cm⁻¹."], "density_g_per_cm3": {"mean": 4.348, "standard_error": 0.035, "cells": 6}, "youngs_modulus_gpa": {"mean": 17.48, "standard_error": 1.042, "cells": 6}, "refractive_index": {"mean": 2.605, "standard_error": 0.034, "cells": 4}, "static_dielectric_constant": {"mean": 10.004, "standard_error": 0.488, "cells": 4}, "tauc_gap_ev": {"mean": 1.65, "standard_error": 0.066, "cells": 4}, "mean_coordination": {"mean": 2.63, "standard_error": 0.004, "cells": 6}, "mean_bond_length_angstrom": {"mean": 2.406, "standard_error": 0.0, "cells": 6}, "formation_energy_ev_per_atom": {"mean": -0.192, "standard_error": 0.003, "cells": 6}, "neighbours": {"As": {"As": {"number": 0.296, "median_distance_angstrom": 2.521}, "Ge": {"number": 0.028, "median_distance_angstrom": 2.491}, "Se": {"number": 2.685, "median_distance_angstrom": 2.426}}, "Ga": {"Se": {"number": 4.0, "median_distance_angstrom": 2.417}}, "Ge": {"As": {"number": 0.036, "median_distance_angstrom": 2.491}, "Se": {"number": 3.857, "median_distance_angstrom": 2.379}}, "Se": {"As": {"number": 0.78, "median_distance_angstrom": 2.426}, "Ga": {"number": 0.387, "median_distance_angstrom": 2.417}, "Ge": {"number": 0.871, "median_distance_angstrom": 2.379}, "Se": {"number": 0.065, "median_distance_angstrom": 2.363}}}, "spectrum": {"note": "Near and below the gap it includes the defect states that so fast a quench leaves.", "photon_energy_ev": [0.6, 1.1, 1.6, 2.1, 2.6, 3.1, 3.6, 4.1, 4.6], "epsilon_2": [0.0, 0.06, 0.503, 0.88, 3.107, 5.422, 6.397, 7.362, 7.907]}, "notes_on_the_results": {"remarks": ["HSE06's highest filled and lowest empty levels at Γ, which may be a defect's, lie 1.40, 1.15, 1.99, 1.82 eV apart in the cells. It puts the six levels on each side of the gap 0.54 eV further apart, on average, than r²SCAN does.", "The cells' own indices are 2.638, 2.673, 2.589, 2.516, and those cells' mean density is 4.315 g/cm³."]}, "run_times": ["melt and quench on a learned NEP in LAMMPS, and an anneal on PET-MAD-S 1.6, 6 runs (100 atoms): 705 to 1,237 s each on 4 vCPUs (AMD EPYC, Intel Xeon).", "r²SCAN+rVV10 relaxation in VASP, 6 runs (100 atoms): 417 to 2,350 s each on 16 vCPUs (AMD EPYC, Intel Xeon).", "r²SCAN response to a field in VASP, 4 runs (100 atoms): 1,750 to 2,297 s each on 16 vCPUs (AMD EPYC, Intel Xeon).", "r²SCAN+rVV10 force constants in VASP, 4 runs (100 atoms): 417 to 1,041 s each on 16 vCPUs (AMD EPYC, Intel Xeon).", "r²SCAN+rVV10 elastic constants in VASP, 6 runs (100 atoms): 791 to 1,282 s each on 16 vCPUs (AMD EPYC, Intel Xeon).", "HSE06 levels in VASP, 4 runs (100 atoms): 172 to 358 s each on 16 vCPUs (AMD EPYC, Intel Xeon).", "r²SCAN optical spectrum in VASP, 4 runs (100 atoms): 404 to 641 s each on 16 vCPUs (AMD EPYC, Intel Xeon)."]}